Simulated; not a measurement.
{"formula": "RbMoO3(IO3)", "space_group": "Pna2_1", "property": "point defect", "of": {"defect": "interstitial H"}, "method": {"name": "r²SCAN supercell at one k-point, searched from several starting structures in PBEsol, corrected for its size, and set against HSE06's band edges", "program": "VASP 6.6.1, with our DFT code for the band edges and the permittivity, and pydefect 0.10.1 for the correction"}, "notes": ["Charges from +1 to −3 were calculated, in a supercell of 72 atoms whose images lie 10.7 Å apart. There, at one mean-value k-point, away from Γ, VASP relaxed 18 defect structures with PBEsol, and then, with r²SCAN, the best at each charge that the defect held. A relaxation stops, often at its first step in the second functional, once it is predicted to gain under 4 meV more in the first or 8 meV in the second, and that gain is counted. One that runs out of steps may have up to 50 meV left. The size correction (after Kumagai and Oba) uses a static permittivity of 9 to 22 by axis.", "The remaining notes are on the crystal's structure and ground state.", "The gap in r²SCAN is typically 20 to 30% too narrow, by our tests."], "caution": "Some of these results are doubtful; see the notes after them.", "structure": {"cell": {"a": 7.744, "b": 10.315, "c": 7.38}, "sites": [["Rb", "4a", 0.0198, 0.1193, 0], ["Mo", "4a", 0.0073, 0.4697, 0.2326], ["I", "4a", 0.2219, 0.7407, 0.0678], ["O", "4a", 0.0611, 0.5183, 0.9744], ["O", "4a", 0.0717, 0.1556, 0.5623], ["O", "4a", 0.1319, 0.6516, 0.6687], ["O", "4a", 0.1359, 0.6596, 0.2705], ["O", "4a", 0.2016, 0.3916, 0.2653], ["O", "4a", 0.2193, 0.39, 0.684]], "relaxed_in": "r²SCAN", "starting_structure": "a measured one from the Crystallography Open Database"}, "values": {"host_band_gap_eV": 3.76, "stable_charges": null, "transition_levels": [{"charges": "+1/0", "above_valence_band_eV": 2.7, "below_conduction_band_eV": 1.06}, {"charges": "0/-1", "above_valence_band_eV": null, "below_conduction_band_eV": null}], "formation_energy_with_fermi_level_at_valence_band_top_eV": {"+1": -1.24, "0": 1.46, "-1": null}, "formation_energy_with_fermi_level_in_mid_gap_eV": 0.64, "growth_for_these_energies": {"chemical_potentials_from_elements_at_0_K_eV": {"H": -1.56}, "in_equilibrium_with": ["I₂ gas at 1000 K and 1 bar", "solid Rb₂Mo₃O₁₀ from the Materials Project", "solid H₂O from the Materials Project", "solid RbIO₃ from the Materials Project"]}, "unpaired_electrons": {"+1": 0, "0": 1, "-1": 0}, "capture_of_a_carrier": {"charge_before": 0, "captures": "hole", "zero_phonon_line_eV": 2.7, "relaxation_energy_eV": 0.88, "mean_phonon_energy_meV": null, "huang_rhys_factor": null, "classical_barrier_to_nonradiative_capture_eV": null, "emission_peak_if_radiative_eV": 1.82, "emission_width_at_300_K_eV": 0.71}}, "ground_state": {"method": "r²SCAN", "program": "our DFT code", "energy_above_hull_meV_per_atom": 0, "magnetic_order": "none"}, "notes_on_the_results": {"notes": ["Aligned by the mean electrostatic potential, HSE06's valence-band top lies 0.61 eV below r²SCAN's, and its conduction-band bottom 0.32 eV above r²SCAN's, whose gap is 2.83 eV with the supercell's settings. These values leave out spin–orbit coupling, which hardly changes the ground state's gap. Unless it is said below, a deep level stays put while those edges move, so its depth changes by that edge's shift.", "At a charge of +1, it has 1 O at 0.99 Å. At a charge of 0, with one unpaired electron and 70% of the atoms' spin on one Mo, it has 1 O at 0.97 Å. At a charge of −2, with one unpaired electron and 72% of the atoms' spin on one Mo, it has 1 O at 0.98 Å, and 2 O atoms have moved 0.7 to 0.8 Å off their sites.", "By these energies the crystal can't form from I₂ and O₂ at 1000 K and 1 bar (−1.06 eV for I and −1.10 eV for O), so the growth that needs the least of those gases is taken, whether or not it is the best. From H₂ gas at 1000 K and 1 bar, whatever else that would form, H⁺ costs −2.08 eV with the Fermi level at the valence-band top.", "At a charge of 0 the defect can capture a hole from the valence-band top, which frees 2.70 eV. The atoms then rearrange, by 9.7 amu^½ Å in mass-weighted distance, and give 0.88 eV to phonons, so the emission peaks at 1.82 eV. Of that relaxation, 0.33 eV is the correction for the cell's size, mostly for the ions' polarisation beyond it. The motion and its forces are only those within the cell. An atom moves by 1.5 Å or more, so that distance is too long if a like site lies nearer. By the forces that set off that motion, the phonons' mean energy is 98 meV, and so the Huang–Rhys factor is 8.9. That makes the band 0.69 eV wide at half its height in the cold, and 0.71 eV at 300 K. The two states' parabolas cross 0.95 eV up, which is the classical barrier to capture without light. Any error in HSE06's gap passes into these energies. One pair of parabolas doesn't describe so long a move, so the phonons' energy, the Huang–Rhys factor and the barrier can't be trusted. The hole is taken from its band's edge, though by this method it first traps itself in this crystal, by 0.64 eV, which would lower the zero-phonon line by as much. In our tests in GaN, this method's emission peaks were 0.15 to 0.9 eV too low.", "The closed shell at a charge of −1 came out unstable beside a stable open one, from whose structure it wasn't started. So a lower form or spin of it may have been missed, and its energy and levels aren't settled. A charge more negative than −1 would be unusual for this defect, and isn't counted. Its last electrons may be trapped on the host's atoms beside it. Whether a charge more negative than −1 is stable isn't known, since that turns on an energy that this method can't give.", "These numbers aren't settled, and are only for information. The charges that came out stable are +1, 0 and −2. With the Fermi level at the valence-band top, the formation energy came out at 5.59 eV at a charge of −1, 8.59 eV at −2 and 12.56 eV at −3. Counted from the valence-band top, the runs put the level (0/−2) at 3.56 eV.", "Steam and hydrogen's other gaseous compounds are counted only as solids at 0 K, so in a crystal that hydrogen reduces easily the true formation energy is higher. With the Fermi level less than 1.24 eV above the valence-band top its energy is below zero, so it would form until it had pushed the Fermi level back.", "Its structure at a charge of −1 isn't described here, and may differ by bonds that are broken or made. Only its likeliest places were calculated, so a lower one may have been missed. Only the nearest neighbours are listed, so longer bonds may be left out. In such a compound of Mo, HSE06's gap may be too wide as well as too narrow, and the levels' depths err with it. The edges' error also passes into the formation energies of charged states, and of those with a shallow or localised carrier."], "on_the_method": {"known_error": "This sort of defect wasn't checked systematically, but donors' levels deeper than 0.1 eV were 0.4 eV from measured ones on average, and anion vacancies' 0.6 eV; formation energies were 0.5 eV off for Schottky and Frenkel pairs, nearly all in halides, and a like calculation of neutral oxygen vacancies was 0.8 eV off."}}, "run_times": {"this_property": ["Our DFT code, r²SCAN single point (36 atoms, 3×3×3 k-mesh): 49 s on 4 vCPUs (Intel Xeon).", "Our DFT code, HSE06 single point with band energies (36 atoms, 3×3×3 k-mesh, bands at 2 k-points): 3.5 min on 32 vCPUs (Intel Xeon).", "Our DFT code, r²SCAN single point with band energies (36 atoms, 32 k-points, bands at 4 k-points): 21 s on 16 vCPUs (Intel Xeon).", "Our DFT code, r²SCAN DFPT Γ-point phonons, permittivity and Born charges with their ground state (36 atoms, 36 k-points, further k-points of its own for the field's response): 7.3 min on 16 vCPUs (Intel Xeon).", "pydefect, finite-size charge corrections, 22 runs: 2 to 3 s each on 4 vCPUs, summing to 48 s.", "Its runs, timed or not, include those on the perfect crystal, and any on an element, but not those behind its hull of competing phases."]}}